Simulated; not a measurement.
{"formula": "ScPtSi", "space_group": "Pnma", "property": "surface energy and work function", "of": {"face": "(1 0 0)", "termination": "half a plane of Sc, with PtSi at 1.29 Å beneath it as cut"}, "method": {"name": "r²SCAN on a slab", "program": "dft", "known_error": "In our r²SCAN tests, work functions were 0.2 eV too low on average and up to 0.7 (37 faces of 16 crystals), and five elements' mean surface energies within 21% of measurement; compounds' are untested."}, "notes": ["The surface stress is rough: in our test on one face of a metal, it went from 0.8 to 1.9 N/m with the mesh and the thickness.", "The cut leaves half of one plane on each side, and a face that ends in a whole plane can have very different values.", "The cut breaks 19.9 Sc–Pt (2.86 to 3.09 Å), 19.9 Sc–Si (2.86 to 3.11 Å), 10.0 Sc–Sc (3.38 to 3.58 Å) and 6.6 Pt–Si (2.59 Å) bonds per nm², for the two new faces together.", "The slab is bare and stoichiometric. A learned potential (PET-OMat) chose its cut and starting positions, from which r²SCAN relaxed it. A reconstruction may have been missed, and no other thickness was tried.", "The values leave out spin–orbit coupling."], "values": {"surface_energy_J_per_m2": 1.77, "work_function_eV": 2.65, "tensile_surface_stress_averaged_over_directions_N_per_m": 0.4, "outer_atoms_move_out_from_slab_middle_A": {"Sc": -0.35}}, "structure": {"cell": {"a": 6.608, "b": 4.139, "c": 7.271}, "sites": [["Sc", "4c", 0.0023, 0.25, 0.2012], ["Pt", "4c", 0.2995, 0.25, 0.9159], ["Si", "4c", 0.1913, 0.25, 0.5923]], "relaxed_in": "r²SCAN", "starting_structure": "a calculated one from the Materials Project", "slab": {"atoms": 48, "thickness_A": 13.2, "surface_cell": {"a": 7.27, "b": 8.28, "gamma": 90.0}}}, "ground_state": {"method": "r²SCAN", "program": "dft", "energy_above_hull_meV_per_atom": 0, "magnetic_order": "none"}, "notes_on_the_results": {"notes": ["Another cut of this face gives 1.84 J/m², as the mean of its two sides.", "Another cut of this face gives 1.77 J/m²."]}, "run_times": {"this_property": ["The learned potential PET-OMat, first guess at the structure, which DFT may not use (12 atoms): 9 s on 4 vCPUs (Intel Xeon).", "The learned potential PET-OMat, screening and relaxations of candidate slabs, 3 runs (at most 112 atoms): from 42 s (1 face) to 3.4 min (14 faces) on 16 vCPUs (Intel Xeon), summing to 4.8 min.", "r²SCAN relaxation in a fixed cell, 5 runs (cell with vacuum): from 28 s (24 atoms, 45 k-points, 6 steps) to 65 s (48 atoms, 25 k-points, 5 steps) on 16 vCPUs (AMD EPYC), summing to 4.2 min.", "r²SCAN single point, 9 runs: from 12 s (12 atoms, 1,134 k-points) to 71 s (48 atoms, 56 k-points, cell with vacuum) on 16 vCPUs (AMD EPYC), summing to 5.8 min.", "Together these used 4.0 vCPU-hours.", "These runs were for 5 cuts of its faces together."]}}